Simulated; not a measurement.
{"formula": "Zn2(O2)(SeO4)2", "space_group": "P2_1/c", "property": "infrared spectrum", "method": {"name": "r²SCAN, from the harmonic vibrations at Γ and the Born charges, with those charges from Berry phases, and with the electronic permittivity in HSE06", "program": "dft", "known_error": "In our tests of r²SCAN on 200 measured infrared and Raman lines of 41 crystals, half of the frequencies were within 1.6% and nine in ten within 7%, soft ones worst, but no intensity was compared with a measurement; none of those tests was on a magnet."}, "notes": ["In our tests HSE06's electronic permittivity was 5% below the measured one in MnO, and 7 to 25% below PBEsol+U's in four oxides.", "By symmetry, the optical modes are 21Ag + 21Bg, seen in Raman spectra alone; and 20Au + 19Bu, seen in infrared spectra alone.", "Only a few kinds of bond are examined in naming a mode's motion, so it may also stretch others.", "The lines are at their harmonic, transverse frequencies. Stability away from Γ wasn't calculated. Intensities are areas, averaged over directions and for a mole of the formula as it's written. A relative one has the largest as 100, and is null where symmetry forbids the line. Brackets give the direction of the field that is absorbed. Only the main shares of the kinetic energy are given.", "The remaining notes are on the crystal's structure and ground state.", "Where the moments lie on non-metals, the gap in r²SCAN can be far narrower than a hybrid functional's.", "r²SCAN can choose the wrong magnetic order, or give one to a crystal that really has none."], "caution": "Some of these results are doubtful; see the notes after them.", "structure": {"cell": {"a": 5.469, "b": 8.706, "c": 10.029, "beta": 121.5}, "sites": [["Zn", "4e", 0.1134, 0.2368, 0.0828], ["Se", "4e", 0.2455, 0.5993, 0.2621], ["O", "4e", 0.0111, 0.5931, 0.3177], ["O", "4e", 0.1716, 0.7407, 0.1372], ["O", "4e", 0.2397, 0.0651, 0.6828], ["O", "4e", 0.4317, 0.1311, 0.0861], ["O", "4e", 0.4766, 0.5676, -0.0004]], "relaxed_in": "r²SCAN", "starting_structure": "a calculated one from the Alexandria database"}, "values": {"infrared_active_lines": 39, "strongest_line_cm-1": 855, "its_intensity_km_per_mol": 1210, "total_intensity_km_per_mol": 5252, "highest_polar_longitudinal_frequency_cm-1": 990, "lines": [{"frequency_cm-1": 21, "symmetry": "Bu (⊥ b)", "relative_intensity": 0, "raman_active": false, "kinetic_energy": "O 95%", "motion": "turns SeO₄ groups"}, {"frequency_cm-1": 38, "symmetry": "Au (∥ b)", "relative_intensity": 0, "raman_active": false, "kinetic_energy": "O 58%, Se 24%, Zn 17%"}, {"frequency_cm-1": 40, "symmetry": "Ag", "relative_intensity": null, "raman_active": true, "kinetic_energy": "Se 40%, O 38%, Zn 22%", "motion": "shifts SeO₄ groups"}, {"frequency_cm-1": 51, "symmetry": "Bg", "relative_intensity": null, "raman_active": true, "kinetic_energy": "Zn 38%, Se 35%, O 27%", "motion": "shifts SeO₄ groups"}, {"frequency_cm-1": 55, "symmetry": "Au (∥ b)", "relative_intensity": 0, "raman_active": false, "kinetic_energy": "O 66%, Se 18%, Zn 16%"}, {"frequency_cm-1": 58, "symmetry": "Ag", "relative_intensity": null, "raman_active": true, "kinetic_energy": "O 43%, Se 38%, Zn 18%", "motion": "shifts SeO₄ groups"}, {"frequency_cm-1": 61, "symmetry": "Bu (⊥ b)", "relative_intensity": 1, "raman_active": false, "kinetic_energy": "O 60%, Zn 27%"}, {"frequency_cm-1": 66, "symmetry": "Ag", "relative_intensity": null, "raman_active": true, "kinetic_energy": "O 42%, Zn 35%, Se 23%"}, {"frequency_cm-1": 66, "symmetry": "Bg", "relative_intensity": null, "raman_active": true, "kinetic_energy": "O 87%", "motion": "turns SeO₄ groups"}, {"frequency_cm-1": 78, "symmetry": "Ag", "relative_intensity": null, "raman_active": true, "kinetic_energy": "O 66%, Zn 22%"}, {"frequency_cm-1": 78, "symmetry": "Au (∥ b)", "relative_intensity": 0, "raman_active": false, "kinetic_energy": "O 84%"}, {"frequency_cm-1": 80, "symmetry": "Bu (⊥ b)", "relative_intensity": 0, "raman_active": false, "kinetic_energy": "O 94%", "motion": "shifts O₂ groups"}, {"frequency_cm-1": 84, "symmetry": "Bg", "relative_intensity": null, "raman_active": true, "kinetic_energy": "O 61%, Zn 34%"}, {"frequency_cm-1": 90, "symmetry": "Au (∥ b)", "relative_intensity": 0, "raman_active": false, "kinetic_energy": "O 84%"}, {"frequency_cm-1": 92, "symmetry": "Bg", "relative_intensity": null, "raman_active": true, "kinetic_energy": "O 39%, Se 33%, Zn 28%"}, {"frequency_cm-1": 97, "symmetry": "Bg", "relative_intensity": null, "raman_active": true, "kinetic_energy": "O 92%", "motion": "turns O₂ groups"}, {"frequency_cm-1": 97, "symmetry": "Ag", "relative_intensity": null, "raman_active": true, "kinetic_energy": "O 71%, Zn 29%"}, {"frequency_cm-1": 100, "symmetry": "Au (∥ b)", "relative_intensity": 0, "raman_active": false, "kinetic_energy": "O 59%, Zn 29%"}, {"frequency_cm-1": 101, "symmetry": "Bu (⊥ b)", "relative_intensity": 3, "raman_active": false, "kinetic_energy": "O 71%, Zn 26%"}, {"frequency_cm-1": 108, "symmetry": "Bu (⊥ b)", "relative_intensity": 2, "raman_active": false, "kinetic_energy": "O 83%"}, {"frequency_cm-1": 110, "symmetry": "Ag", "relative_intensity": null, "raman_active": true, "kinetic_energy": "O 86%"}, {"frequency_cm-1": 114, "symmetry": "Au (∥ b)", "relative_intensity": 1, "raman_active": false, "kinetic_energy": "O 88%", "motion": "shifts O₂ groups"}, {"frequency_cm-1": 124, "symmetry": "Bg", "relative_intensity": null, "raman_active": true, "kinetic_energy": "O 69%, Zn 26%"}, {"frequency_cm-1": 125, "symmetry": "Bu (⊥ b)", "relative_intensity": 2, "raman_active": false, "kinetic_energy": "O 82%", "motion": "shifts O₂ groups"}, {"frequency_cm-1": 128, "symmetry": "Au (∥ b)", "relative_intensity": 0, "raman_active": false, "kinetic_energy": "O 66%, Zn 21%"}, {"frequency_cm-1": 134, "symmetry": "Bg", "relative_intensity": null, "raman_active": true, "kinetic_energy": "O 88%", "motion": "turns O₂ groups"}, {"frequency_cm-1": 135, "symmetry": "Ag", "relative_intensity": null, "raman_active": true, "kinetic_energy": "O 92%", "motion": "turns O₂ groups"}, {"frequency_cm-1": 168, "symmetry": "Au (∥ b)", "relative_intensity": 3, "raman_active": false, "kinetic_energy": "O 73%, Zn 21%"}, {"frequency_cm-1": 184, "symmetry": "Bu (⊥ b)", "relative_intensity": 10, "raman_active": false, "kinetic_energy": "O 52%, Zn 35%"}, {"frequency_cm-1": 186, "symmetry": "Ag", "relative_intensity": null, "raman_active": true, "kinetic_energy": "O 51%, Zn 45%"}, {"frequency_cm-1": 189, "symmetry": "Bg", "relative_intensity": null, "raman_active": true, "kinetic_energy": "O 50%, Zn 26%, Se 24%"}, {"frequency_cm-1": 199, "symmetry": "Bg", "relative_intensity": null, "raman_active": true, "kinetic_energy": "Se 42%, O 41%, Zn 17%", "motion": "shifts SeO₄ groups"}, {"frequency_cm-1": 207, "symmetry": "Ag", "relative_intensity": null, "raman_active": true, "kinetic_energy": "O 72%, Zn 21%"}, {"frequency_cm-1": 213, "symmetry": "Bu (⊥ b)", "relative_intensity": 14, "raman_active": false, "kinetic_energy": "O 40%, Se 31%, Zn 29%"}, {"frequency_cm-1": 214, "symmetry": "Au (∥ b)", "relative_intensity": 0, "raman_active": false, "kinetic_energy": "O 62%, Zn 28%"}, {"frequency_cm-1": 222, "symmetry": "Bg", "relative_intensity": null, "raman_active": true, "kinetic_energy": "Zn 49%, O 47%"}, {"frequency_cm-1": 225, "symmetry": "Au (∥ b)", "relative_intensity": 10, "raman_active": false, "kinetic_energy": "Zn 43%, O 32%, Se 25%"}, {"frequency_cm-1": 227, "symmetry": "Bu (⊥ b)", "relative_intensity": 6, "raman_active": false, "kinetic_energy": "Zn 48%, O 48%"}, {"frequency_cm-1": 231, "symmetry": "Ag", "relative_intensity": null, "raman_active": true, "kinetic_energy": "O 40%, Zn 39%, Se 21%"}, {"frequency_cm-1": 262, "symmetry": "Ag", "relative_intensity": null, "raman_active": true, "kinetic_energy": "O 59%, Se 21%, Zn 20%"}, {"frequency_cm-1": 273, "symmetry": "Bu (⊥ b)", "relative_intensity": 1, "raman_active": false, "kinetic_energy": "O 64%, Zn 20%, Se 16%"}, {"frequency_cm-1": 277, "symmetry": "Au (∥ b)", "relative_intensity": 2, "raman_active": false, "kinetic_energy": "O 58%, Zn 25%, Se 17%"}, {"frequency_cm-1": 289, "symmetry": "Bg", "relative_intensity": null, "raman_active": true, "kinetic_energy": "O 62%, Zn 27%"}, {"frequency_cm-1": 291, "symmetry": "Bg", "relative_intensity": null, "raman_active": true, "kinetic_energy": "O 88%", "motion": "bends SeO₄ groups"}, {"frequency_cm-1": 292, "symmetry": "Ag", "relative_intensity": null, "raman_active": true, "kinetic_energy": "O 93%", "motion": "bends SeO₄ groups"}, {"frequency_cm-1": 294, "symmetry": "Bu (⊥ b)", "relative_intensity": 3, "raman_active": false, "kinetic_energy": "O 89%", "motion": "bends SeO₄ groups"}, {"frequency_cm-1": 295, "symmetry": "Au (∥ b)", "relative_intensity": 0, "raman_active": false, "kinetic_energy": "O 92%", "motion": "bends SeO₄ groups"}, {"frequency_cm-1": 366, "symmetry": "Ag", "relative_intensity": null, "raman_active": true, "kinetic_energy": "O 82%, Se 18%", "motion": "bends SeO₄ groups"}, {"frequency_cm-1": 368, "symmetry": "Bu (⊥ b)", "relative_intensity": 13, "raman_active": false, "kinetic_energy": "O 78%, Se 17%", "motion": "bends SeO₄ groups"}, {"frequency_cm-1": 368, "symmetry": "Au (∥ b)", "relative_intensity": 7, "raman_active": false, "kinetic_energy": "O 77%, Se 19%", "motion": "bends SeO₄ groups"}, {"frequency_cm-1": 373, "symmetry": "Bg", "relative_intensity": null, "raman_active": true, "kinetic_energy": "O 72%, Se 23%", "motion": "bends SeO₄ groups"}, {"frequency_cm-1": 396, "symmetry": "Bu (⊥ b)", "relative_intensity": 8, "raman_active": false, "kinetic_energy": "O 73%, Se 25%", "motion": "bends SeO₄ groups"}, {"frequency_cm-1": 409, "symmetry": "Ag", "relative_intensity": null, "raman_active": true, "kinetic_energy": "O 68%, Se 20%", "motion": "bends SeO₄ groups"}, {"frequency_cm-1": 409, "symmetry": "Bg", "relative_intensity": null, "raman_active": true, "kinetic_energy": "O 77%", "motion": "bends SeO₄ groups"}, {"frequency_cm-1": 413, "symmetry": "Au (∥ b)", "relative_intensity": 0, "raman_active": false, "kinetic_energy": "O 66%, Se 21%", "motion": "bends SeO₄ groups"}, {"frequency_cm-1": 441, "symmetry": "Bu (⊥ b)", "relative_intensity": 14, "raman_active": false, "kinetic_energy": "O 80%", "motion": "bends SeO₄ groups"}, {"frequency_cm-1": 443, "symmetry": "Au (∥ b)", "relative_intensity": 2, "raman_active": false, "kinetic_energy": "O 77%", "motion": "bends SeO₄ groups"}, {"frequency_cm-1": 452, "symmetry": "Ag", "relative_intensity": null, "raman_active": true, "kinetic_energy": "O 76%, Se 17%", "motion": "bends SeO₄ groups"}, {"frequency_cm-1": 461, "symmetry": "Bg", "relative_intensity": null, "raman_active": true, "kinetic_energy": "O 80%", "motion": "bends SeO₄ groups"}, {"frequency_cm-1": 468, "symmetry": "Au (∥ b)", "relative_intensity": 17, "raman_active": false, "kinetic_energy": "O 77%, Se 19%", "motion": "bends SeO₄ groups"}, {"frequency_cm-1": 480, "symmetry": "Ag", "relative_intensity": null, "raman_active": true, "kinetic_energy": "O 76%, Se 17%", "motion": "bends SeO₄ groups"}, {"frequency_cm-1": 487, "symmetry": "Bu (⊥ b)", "relative_intensity": 5, "raman_active": false, "kinetic_energy": "O 74%, Se 18%", "motion": "bends SeO₄ groups"}, {"frequency_cm-1": 490, "symmetry": "Bg", "relative_intensity": null, "raman_active": true, "kinetic_energy": "O 78%, Se 16%", "motion": "bends SeO₄ groups"}, {"frequency_cm-1": 855, "symmetry": "Bu (⊥ b)", "relative_intensity": 100, "raman_active": false, "kinetic_energy": "O 81%, Se 19%", "motion": "stretches Se–O antisymmetrically"}, {"frequency_cm-1": 856, "symmetry": "Ag", "relative_intensity": null, "raman_active": true, "kinetic_energy": "O 81%, Se 19%", "motion": "stretches Se–O antisymmetrically"}, {"frequency_cm-1": 862, "symmetry": "Bg", "relative_intensity": null, "raman_active": true, "kinetic_energy": "O 82%, Se 18%", "motion": "stretches Se–O antisymmetrically"}, {"frequency_cm-1": 864, "symmetry": "Ag", "relative_intensity": null, "raman_active": true, "kinetic_energy": "O 83%, Se 17%", "motion": "stretches Se–O antisymmetrically"}, {"frequency_cm-1": 866, "symmetry": "Au (∥ b)", "relative_intensity": 21, "raman_active": false, "kinetic_energy": "O 88%", "motion": "stretches Se–O"}, {"frequency_cm-1": 869, "symmetry": "Au (∥ b)", "relative_intensity": 13, "raman_active": false, "kinetic_energy": "O 86%", "motion": "stretches Se–O"}, {"frequency_cm-1": 870, "symmetry": "Bu (⊥ b)", "relative_intensity": 97, "raman_active": false, "kinetic_energy": "O 81%, Se 19%", "motion": "stretches Se–O antisymmetrically"}, {"frequency_cm-1": 872, "symmetry": "Bg", "relative_intensity": null, "raman_active": true, "kinetic_energy": "O 91%", "motion": "stretches Se–O"}, {"frequency_cm-1": 875, "symmetry": "Ag", "relative_intensity": null, "raman_active": true, "kinetic_energy": "O 92%", "motion": "stretches Se–O"}, {"frequency_cm-1": 886, "symmetry": "Bu (⊥ b)", "relative_intensity": 1, "raman_active": false, "kinetic_energy": "O 98%", "motion": "stretches Se–O symmetrically"}, {"frequency_cm-1": 895, "symmetry": "Au (∥ b)", "relative_intensity": 2, "raman_active": false, "kinetic_energy": "O 83%, Se 16%", "motion": "stretches Se–O antisymmetrically"}, {"frequency_cm-1": 908, "symmetry": "Bg", "relative_intensity": null, "raman_active": true, "kinetic_energy": "O 86%", "motion": "stretches Se–O"}, {"frequency_cm-1": 933, "symmetry": "Ag", "relative_intensity": null, "raman_active": true, "kinetic_energy": "O 89%", "motion": "stretches Se–O"}, {"frequency_cm-1": 941, "symmetry": "Au (∥ b)", "relative_intensity": 64, "raman_active": false, "kinetic_energy": "O 88%", "motion": "stretches Se–O"}, {"frequency_cm-1": 971, "symmetry": "Bg", "relative_intensity": null, "raman_active": true, "kinetic_energy": "O 84%, Se 16%", "motion": "stretches Se–O antisymmetrically"}, {"frequency_cm-1": 978, "symmetry": "Bu (⊥ b)", "relative_intensity": 9, "raman_active": false, "kinetic_energy": "O 84%, Se 16%", "motion": "stretches Se–O antisymmetrically"}, {"frequency_cm-1": 1608, "symmetry": "Ag", "relative_intensity": null, "raman_active": true, "kinetic_energy": "O 100%", "motion": "stretches O–O"}, {"frequency_cm-1": 1609, "symmetry": "Bg", "relative_intensity": null, "raman_active": true, "kinetic_energy": "O 100%", "motion": "stretches O–O"}]}, "ground_state": {"method": "r²SCAN", "program": "dft", "energy_above_hull_meV_per_atom": 46, "magnetic_order": "ferromagnetic", "kind_of_order_is_decided_in_this_method": false}, "notes_on_the_results": {"notes": ["The second strongest line, at 870 cm⁻¹, is 97% as strong as the strongest, so a small error could make them change places.", "The Born charges, as means over directions and each element's atoms, are 2.37 for Zn, 3.43 for Se and −1.16 for O. A line's dipole needn't follow from the mean Born charges, since their principal values run from −2.56 to 0.01 for O.", "The polar mode at 21 cm⁻¹ is so soft that a small error in the forces would move it far.", "The lowest vibration at Γ, at 21 cm⁻¹, is too near zero to tell whether the crystal would distort.", "The remaining notes are on the crystal's structure and ground state.", "The magnetic order is undecided, since the lowest states are too close to rank with confidence."]}, "run_times": {"this_property": ["r²SCAN finite-difference Γ-point phonons with their ground state (28 atoms, 24 k-points, spin-polarised): 8.9 min on 16 vCPUs (Intel Xeon).", "r²SCAN single point with Berry-phase polarisation, 43 runs (28 atoms, 45 k-points, spin-polarised): 14 to 55 s each on 16 vCPUs, summing to 22 min.", "HSE06 single point (28 atoms, 12 k-points, spin-polarised): 49 s on 16 vCPUs (Intel Xeon).", "HSE06 DFPT permittivity and Born charges with their ground state (28 atoms, 12 k-points, further k-points of its own for the field's response, spin-polarised): 11 min on 32 vCPUs (Intel Xeon).", "Together these used 14 vCPU-hours."]}}